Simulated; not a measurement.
{"formula": "Gd0.875Y0.125VO3", "space_group": "Pnma", "property": "random alloy", "of": {"alloy": "Gd1-xYxVO3", "x": 0.125}, "method": {"name": "r²SCAN+U (U = 1 eV on V) on a special quasirandom cell of 80 atoms, at 0 K and without the entropy of mixing; the gap is HSE06's without spin–orbit coupling, from that cell's highest filled level to its lowest empty one", "program": "The DFT code, and icet 4.0 for the arrangement", "known_error": "In our tests on seven magnetic oxides of Ti or V, HSE06's gap was 0.9 to 2.2 eV wider than the measured one."}, "notes": ["The gap is that of one small arrangement, whose outermost levels may lie on a few atoms, so it can differ in a larger cell.", "In our tests two codes' mixing energies differed by up to 1.3 meV per atom, which here would be 0.06 eV in the interaction parameter.", "r²SCAN+U can choose the wrong magnetic order for an end member, or give one to a crystal that really has none.", "The cell holds only 2 Y atoms, so it is a rough stand-in for a random alloy.", "The distances are means over each shared site's 8 nearest atoms."], "values": {"band_gap_eV": 2.35, "mixing_energy_meV_per_atom": 0.3, "interaction_parameter_eV_per_shared_site": 0.015, "formation_energy_eV_per_atom": -3.241, "net_spin_moment_μB_per_atom": 0.82, "mean_sizes_of_spin_moments_in_atomic_spheres_μB": {"Gd": 6.84, "V": 1.52}, "density_g_per_cm3": 7.15, "volume_Å3_per_atom": 11.5, "volume_above_vegards_law_percent": 0.0, "mean_nearest_neighbour_distances_Å": {"Gd–O": 2.45, "Y–O": 2.43}}, "structure": {"cell": {"a": 5.701, "b": 7.582, "c": 5.323}, "sites": [[{"Gd": 0.875, "Y": 0.125}, "4c", 0.0681, 0.25, 0.4819], ["V", "4a", 0, 0, 0], ["O", "4c", 0.4617, 0.25, 0.6066], ["O", "8d", 0.1915, 0.5536, 0.6983]], "relaxed_in": "r²SCAN+U", "starting_structure": "one between the relaxed GdVO3 and YVO3, both begun in the structure of GdVO3, which is a calculated one from the Materials Project"}, "ground_state": {"method": "r²SCAN+U", "program": "dft", "energy_above_hull_meV_per_atom": 2}, "notes_on_the_results": {"notes": ["The cell's spins were started in the ferrimagnetic order that was found for GdVO3, but any on Y as they lie in YVO3, with its ions' orbitals filled as in the end members. No other start was tried, so a lower state may exist, and a real alloy's spins may be disordered. The mixing energy is taken from each end member's own lowest state, which for YVO3 is ferromagnetic.", "Of its spins, 16 of the 16 on V ended against the net moment, and none had turned over.", "The structure is the supercell's average, in GdVO3's symmetry, and the atoms lie up to 0.03 Å from its sites. A learned potential took the relaxation's first steps, and DFT finished it.", "The formation energy is relative to ferromagnetic hcp Gd, hcp Y (ferromagnetic in r²SCAN, unlike the real metal; the moments lower that metal by about 40 meV per Y atom), V's fitted energy and O₂'s fitted energy."]}, "run_times": {"this_property": ["r²SCAN+U single point, 12 runs (20 atoms, spin-polarised): from 8 s (24 k-points, light settings) to 2.1 min (180 k-points) on 4 vCPUs, summing to 13 min.", "r²SCAN+U single point, 33 runs (spin-polarised, light settings): from 15 s to 1.8 min (both of those: 20 atoms, 90 k-points) on 16 vCPUs, summing to 22 min.", "r²SCAN+U search for the lowest filling of the orbitals, 4 runs (20 atoms, 18 k-points, spin-polarised, light settings): 36 s to 13 min each on 4 vCPUs, summing to 22 min.", "r²SCAN+U relaxation, 2 runs (20 atoms, spin-polarised): 80 s (36 k-points, 9 steps) and 5.1 min (180 k-points, 5 steps) on 4 vCPUs (Intel Xeon).", "r²SCAN+U relaxation (20 atoms, 90 k-points, spin-polarised, 4 steps): 23 s on 16 vCPUs (AMD EPYC).", "r²SCAN+U single point with band energies (20 atoms, 180 k-points, bands at 117 k-points, spin-polarised): 4 s on one H100 GPU.", "r²SCAN+U single point with band energies (20 atoms, 180 k-points, bands at 42 k-points, spin-polarised): 88 s on 4 vCPUs (Intel Xeon Platinum 8488C).", "The learned potential PET-OMat, first guess at the structure, which DFT may not use (20 atoms): 10 s on 4 vCPUs (AMD EPYC).", "r²SCAN+U single point, 10 runs (20 atoms): from 11 s (90 k-points, light settings) to 43 s (96 k-points, spin-polarised, light settings) on 4 vCPUs (AMD EPYC), summing to 4.8 min.", "r²SCAN+U single point, 24 runs (spin-polarised): from 16 s (20 atoms, 90 k-points, light settings) to 6.7 min (80 atoms, 48 k-points) on 16 vCPUs, summing to 27 min.", "r²SCAN+U relaxation, 4 runs (spin-polarised): from 24 s (20 atoms, 36 k-points, 8 steps) to 8.8 min (80 atoms, 3×3×3 k-mesh, 6 steps) on 16 vCPUs (AMD EPYC), summing to 11 min.", "r²SCAN+U single point with band energies, 5 runs (spin-polarised): from 17 s (20 atoms, 200 k-points, bands at 24 k-points) to 12 min (80 atoms, 48 k-points, bands at 60 k-points) on 16 vCPUs (AMD EPYC), summing to 33 min.", "The learned potential PET-OMat, relaxations of the shaken end members, with the choice of their supercell (80 atoms): 34 s on 4 vCPUs (AMD EPYC).", "icet and the learned potential PET-OMat, search for a special quasirandom structure, and its relaxation to start DFT from (80 atoms): 35 s on 4 vCPUs (AMD EPYC).", "HSE06 single point with band energies (80 atoms, 8 k-points, bands at 2 k-points, spin-polarised): 14 min on 32 vCPUs (AMD EPYC).", "Together these used 35 vCPU-hours and 4 s of an H100.", "Its runs, timed or not, include those on its pure end members."]}}